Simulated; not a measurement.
{"property": "migration barrier of a dopant or an impurity", "host": "InGaAs2", "host_structure": "ordered zinc-blende", "guest": "Pd", "defect": "interstitial Pd", "charge": 0, "unpaired_electrons": 0, "choice_of_charge": "A rough first look in r²SCAN tried the charges +2, +1 and 0. This one was taken as the lowest of those over part of the gap. It needn't be the stable one at a given Fermi level.", "definition": "The highest point of the lowest path that was found on which the guest can travel without end in at least one direction, counted from the defect's lowest form (a form is a relaxed local minimum), at a fixed charge and spin. As for diffusion in equilibrium, the path needn't pass through that form, though a guest that starts there has to get out of it first. The guest may take a host atom's site while that atom stays beside it (within 3.3 Å for the lowest form, unless the path has a lower one, and about 4.7 Å on the way, or 0.3 Å more in the larger cell). It leaves out the energy to form the defect, and any trapping at others.", "method": "Plane-wave PAW DFT in our DFT code, on the host's r²SCAN lattice, with the supercell fixed and all atoms free. Forms were relaxed from many starts and joined by climbing-image elastic bands, in r²SCAN at 420 eV, in 64 sites with 2×2×2 k-points. The search then went on from its low forms and hops in 144 sites with one mean-value k-point. In all it took 90 relaxations and 43 bands in r²SCAN. r²SCAN's barrier is from single points on the deciding structures, at 520 eV with 2×2×2 k-points. HSE06's adds to each of those the change from r²SCAN to HSE06 in the 64-site cell, where both relaxed the forms and the bands. HSE06 had no search of its own. The barrier has no spin polarisation. Single points at 420 eV, with the searches' k-points, then tested the lowest form and the highest saddle against r²SCAN's triplet and, if that lay under 2.5 eV above, against a start with opposite spins. Warnings about magnetism can come from those. There is no zero-point, thermal, spin–orbit or added dispersion term.", "known_errors": "Against measured barriers of interstitials, r²SCAN missed 13 in covalent semiconductors, mostly silicon, by 0.11 eV on average (at worst 0.75 too low); 5 of H, Li and He in TiO₂, SnO₂ and In₂O₃ by 0.42 eV on average (at worst 1.15 too low); and 10 loosely measured ones, most in nitrides, by 0.43 eV on average (at worst 1.15 too low). HSE06 did about as well. None was of a halogen or in HfO₂, ZrO₂ or Al₂O₃, and a measured barrier can include trapping or be along a harder direction. The search can miss a lower form or path. A second one, with other random starts and twice the effort, moved 3 of 97 barriers by over 0.1 eV. VASP, on the same structures, came within 0.02 eV of 18 r²SCAN barriers of closed-shell defects in hosts with a gap, on average, and 0.11 at worst.", "migration_barrier_eV": {"r2SCAN": 0.2, "HSE06": 0.2}, "r2SCAN_barrier_is_for_travel": "within the (0 0 1) plane", "directions": {"about": "These are r²SCAN's as relaxed, and those by extent count from form A. Directions and planes are in the conventional cell, and stand for their equivalents, which together may span more dimensions than one path does. All but the lowest had a lighter search, and so are upper bounds.", "r2SCAN_barriers_by_extent_of_travel_eV": {"within the (0 0 1) plane": 0.21, "in all three dimensions": 0.26}}, "path": {"about": "Structures and energies here are r²SCAN's as relaxed, before the final single points, and energies count from form A. A letter stands for all of a form's copies by symmetry, and a hop may be taken either way. Up to five of the lowest forms are listed, with those on the path. Other atoms than those named may lie well off their sites.", "forms": {"A": {"r2SCAN_energy_eV": 0.0, "is": "Pd between the sites. Nearest to the guest are 2 As at 2.58 Å, 1 Ga at 2.61 Å, 2 As at 2.83 to 2.90 Å and 4 In at 2.92 to 2.99 Å."}, "B": {"r2SCAN_energy_eV": 0.03, "is": "Pd between the sites. Nearest to the guest are 2 Ga at 2.47 to 2.48 Å, 3 As at 2.50 to 2.58 Å and 1 In at 2.67 Å."}}, "hops": [{"hop": 1, "between": ["B", "B"], "largest_moves": "Pd by 2.3 Å", "r2SCAN_energies_along_it_eV": [0.03, 0.08, 0.21, 0.14, 0.05, 0.03], "is_the_highest": true}, {"hop": 2, "between": ["B", "B"], "largest_moves": "Pd by 1.7 Å", "r2SCAN_energies_along_it_eV": [0.03, 0.09, 0.2, 0.09, 0.03]}], "a_sequence_of_hops_that_repeats": [1, 2], "at_the_highest_saddle": "Nearest to the guest are 1 Ga at 2.48 Å, 2 As at 2.48 Å, 2 As at 2.79 Å, 2 In at 2.98 Å and 2 Ga at 3.01 Å.", "r2SCAN_top_of_the_lowest_path_found_that_passes_through_A_as_relaxed_eV": 0.26}, "r2SCAN_as_relaxed_by_sites_in_the_supercell_eV": {"64": 0.2, "144": 0.21, "64, for the larger cell's form and saddle": 0.2}, "structures": {"about": "The cells are the host's r²SCAN ones. The atoms are those within 4.5 Å of the guest, in Å from it, as r²SCAN relaxed them. The saddle needn't lie beside the lowest form.", "space_group": "P-4m2 (115)", "conventional_cell_ang": [[4.153, 0.0, 0.0], [0.0, 4.153, 0.0], [0.0, 0.0, 5.924]], "supercell_ang": [[12.458, 0.0, 11.847], [0.0, 12.458, 11.847], [0.0, -12.458, 11.847]], "lowest_form": ["Pd 0.00 0.00 0.00", "As 0.06 2.21 -1.33", "As 0.06 -2.21 -1.33", "Ga 0.05 0.00 -2.61", "As -2.03 0.00 1.97", "As 2.13 0.00 1.96", "In -2.01 2.09 0.33", "In -2.01 -2.09 0.33", "In 2.11 2.09 0.33", "In 2.11 -2.09 0.33", "Ga 0.05 0.00 3.33", "As -2.02 0.00 -3.97"], "highest_saddle": ["Pd 0.00 0.00 0.00", "Ga -1.75 -1.75 0.00", "As -1.94 0.43 1.49", "As 0.43 -1.94 -1.49", "As 2.42 0.34 1.35", "As 0.34 2.42 -1.35", "In 0.28 0.35 2.95", "In 0.35 0.28 -2.95", "Ga 2.44 -1.77 -0.04", "Ga -1.77 2.44 0.04", "Ga 2.43 2.43 0.00", "As -1.74 -3.82 1.36", "As -3.82 -1.74 -1.36"]}, "warnings_in_any_run_including_those_set_aside": {"cutoff_below_recommended": "The cutoff of 420 eV is below the recommended 500 eV.", "lost_moment": "An atom or the cell lost its initial magnetic moment.", "neb_end_point": "The last end point is at least 0.017 eV higher than another geometry on the same side of the energy maximum, so the barrier from this end point is underestimated."}, "run_times": ["a first look at one charge, with several r²SCAN relaxations side by side, in our DFT code (65 atoms): 1,412 s on 16 vCPUs (AMD EPYC).", "a stretch of the search, which is many r²SCAN relaxations and elastic bands, in our DFT code, 5 runs (65 to 145 atoms): 4,294 to 6,131 s each on 16 vCPUs (AMD EPYC).", "r²SCAN single point, in our DFT code, 2 runs (65 atoms): 95 to 100 s each on 16 vCPUs (AMD EPYC).", "r²SCAN single point, at the higher cutoff and on the finer mesh, in our DFT code, 5 runs (145 atoms): 280 to 342 s each on 16 vCPUs (AMD EPYC).", "relaxations in r²SCAN and then in HSE06, in our DFT code, 2 runs (65 atoms): 448 to 451 s each on 16 vCPUs (AMD EPYC).", "elastic bands in r²SCAN and then in HSE06, with their ends' relaxations, in our DFT code, 3 runs (65 atoms): 1,739 to 2,005 s each on 16 vCPUs (AMD EPYC).", "HSE06 single point, in our DFT code (65 atoms): 411 s on 16 vCPUs (AMD EPYC).", "r²SCAN single points that test a closed shell against spin-polarised states, in our DFT code (145 atoms): 677 s on 16 vCPUs (AMD EPYC).", "r²SCAN and HSE06 single points that test a closed shell against spin-polarised states, in our DFT code, 2 runs (65 atoms): 1,542 to 2,041 s each on 16 vCPUs (AMD EPYC)."]}